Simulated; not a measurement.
{"formula": "MnZn13", "space_group": "C2/m", "property": "magnetic ground state among collinear orders", "method": {"name": "r²SCAN", "program": "dft", "known_error": "On metals of V to Ni other than oxides and halides in our tests, it told rightly whether a magnet has a net moment or is an antiferromagnet in 82 of 96, made strong magnets' net moments 14% too large on average, and gave moments to 13 of 22 that have no magnetic order. Its competing phases and elements may have used any of our builds. Put on one zero, their energies agreed within 0.13 meV per atom in nine of ten, but about one magnetic run in fifty ended in another state."}, "notes": ["The moments are spins alone, and a site's is that within a sphere whose radius is about 0.4 of its atom's shortest bond.", "Plain r²SCAN's moments in the antiferromagnetic metals that we tested were about right where the measured ones are large, but 1 to 2 μB too high where those are about 2 μB or less. Plain r²SCAN also gives moments, small or large, to many metals that have no magnetic order."], "caution": "Some of these results are doubtful; see the notes after them.", "structure": {"cell": {"a": 10.474, "b": 6.969, "c": 5.891, "beta": 106.5}, "sites": [["Mn", "2a", 0, 0, 0], ["Zn", "2c", 0, 0, 0.5], ["Zn", "4i", 0.2309, 0, 0.3691], ["Zn", "4i", 0.3859, 0, 0.0438], ["Zn", "8j", 0.0798, 0.3086, 0.3275], ["Zn", "8j", 0.1829, 0.1903, 0.7907]], "relaxed_in": "r²SCAN", "starting_structure": "a calculated one from the Alexandria database"}, "values": {"magnetic_order": "antiferromagnetic", "kind_of_order_is_decided_in_this_method": true, "net_moment_μB_per_formula_unit": 0.0, "site_moments_μB": {"Mn": [4.06, -4.06]}, "list_of_orders": [{"order": "the ground state's order (spins opposed in none of the Mn–Mn pairs at 5.89 Å and half at 6.29 Å)", "energy_meV_per_magnetic_atom": -42}, {"order": "spins opposed in all of the Mn–Mn pairs at 5.89 Å and none at 6.29 Å", "energy_meV_per_magnetic_atom": -20}, {"order": "spins opposed in all of the Mn–Mn pairs at 5.89 Å and all at 6.29 Å", "energy_meV_per_magnetic_atom": -2.4}, {"order": "parallel spins", "energy_meV_per_magnetic_atom": 0}]}, "ground_state": {"method": "r²SCAN", "program": "dft", "energy_above_hull_meV_per_atom": 64}, "notes_on_the_results": {"notes": ["By their coarse meshes of k-points, the list's energies can be several meV off.", "Another structure of this formula, one from the Materials Project in space group C2/m too but with its atoms arranged differently, lies 51 meV per atom below the crystal.", "Spins are parallel out to 5.89 Å, and opposed in half of the Mn–Mn pairs at 6.29 Å and in all at 6.97 Å. The spins form alternating (110) layers, 5.7 Å apart.", "This is the lowest state found from 12 collinear starts. The list's distances and energies, per Mn, are from rougher runs with fewer k-points, on one structure close to the final one. With the two compared states relaxed and with the full k-points, this state lies 40 meV per Mn below parallel spins. The list leaves out further states, from +4.0 up."]}}